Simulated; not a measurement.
{"formula": "Pt2SnS6", "space_group": "C2/m", "property": "point defect", "of": {"defect": "Sn on S's site", "site": ["S", "4i", 0.3206, 0, 0.42]}, "method": {"name": "HSE06 supercell at one k-point, with the atoms held where r²SCAN+rVV10 left them after a search in PBEsol, and corrected for its size", "program": "VASP 6.6.1, with our DFT code for the band gap and the permittivities, and pydefect 0.10.1 for the correction"}, "notes": ["Charges from +4 to −2 were calculated, in a supercell of 54 atoms whose images lie 10.7 Å apart. There, at one mean-value k-point, away from Γ, VASP relaxed 24 defect structures with PBEsol, and then, with r²SCAN+rVV10, the best at each charge that the defect held. A relaxation stops, often at its first step in the second functional, once it is predicted to gain under 4 meV more in the first or 8 meV in the second, and that gain is counted. One that runs out of steps may have up to 50 meV left. The size correction (after Kumagai and Oba) uses a static permittivity of 6.4 to 16.0 by axis. Of three sites it is on the one that is lowest at a charge of −2, by 0.39 and 1.18 eV in PBEsol. Its other charges were started only there, and on another site its levels may differ.", "The remaining notes are on the crystal's structure and ground state.", "The gap in r²SCAN+rVV10 is typically 20 to 30% too narrow, by our tests."], "caution": "Some of these results are doubtful; see the notes after them.", "structure": {"cell": {"a": 11.417, "b": 3.579, "c": 9.937, "beta": 113.78}, "sites": [["Pt", "4i", 0.3312, 0, 0.6641], ["Sn", "2a", 0, 0, 0], ["S", "4i", 0.0165, 0, 0.2647], ["S", "4i", 0.3206, 0, 0.42], ["S", "4i", 0.3257, 0, 0.9016]], "relaxed_in": "r²SCAN+rVV10", "starting_structure": "a calculated one from the Alexandria database"}, "values": {"host_band_gap_eV": 1.93, "stable_charges": null, "transition_levels": [{"charges": "+3/+2", "above_valence_band_eV": null, "below_conduction_band_eV": null}, {"charges": "+2/+1", "above_valence_band_eV": 0.31, "below_conduction_band_eV": 1.61}, {"charges": "+1/0", "above_valence_band_eV": 0.65, "below_conduction_band_eV": 1.28}, {"charges": "0/-1", "above_valence_band_eV": 1.16, "below_conduction_band_eV": 0.77}]}, "ground_state": {"method": "r²SCAN+rVV10", "program": "our DFT code", "energy_above_hull_meV_per_atom": 0, "magnetic_order": "none"}, "notes_on_the_results": {"notes": ["VASP then ran HSE06 on seven of the defect's structures and on the perfect cell, with the atoms held. Those are the states that were stable in r²SCAN or might become so, and the hybrid hasn't tested any other charge. The valence-band top is the perfect cell's highest level, moved by r²SCAN's step from its k-point to the true top, and the gap of 1.9 eV is HSE06's by our DFT code. These values leave out spin–orbit coupling, which widens the ground state's gap by 0.02 eV.", "A carrier is widely spread in the hybrid. In so small a cell its exchange with itself and the size correction then make its level too deep, so that isn't settled.", "A charge of +4 or −2 isn't counted, since its last carriers may belong to the host, and stay near the defect only in so small a cell. But it may be a real state of the defect.", "As the Fermi level rises through the gap, the defect's charge seems to go from +4 to +3, then +2, then +1, then 0, then −1, then −2. (+4/+3) isn't settled, and came out 0.03 eV above the valence-band top and 1.90 eV below the conduction-band bottom. (+3/+2) isn't settled, and came out 0.16 eV above the valence-band top and 1.77 eV below the conduction-band bottom. (+2/+1) lies 0.31 eV above the valence-band top and 1.61 eV below the conduction-band bottom. (+1/0) lies 0.65 eV above the valence-band top and 1.28 eV below the conduction-band bottom. (0/−1) lies 1.16 eV above the valence-band top and 0.77 eV below the conduction-band bottom. (−1/−2) isn't settled, and came out 1.62 eV above the valence-band top and 0.31 eV below the conduction-band bottom.", "Counting from the valence-band top, the study from r²SCAN+rVV10's energies, in the same gap, has (+1/0) at 0.65 eV; (0/−1) at 1.15 eV.", "At a charge of −2, it has 3 Pt at 2.66 Å and 2 S at 3.22 Å, where S had 3 Pt at 2.39 Å, and lies 0.5 Å off the site. At a charge of −1, with one unpaired electron and 52% of the atoms' spin on one Sn, one S and one Pt, it has 3 Pt at 2.62 to 2.65 Å, where S had 3 Pt at 2.39 Å, and lies 0.5 Å off the site. At a charge of 0, it has 3 Pt at 2.59 to 2.63 Å, where S had 3 Pt at 2.39 Å, and lies 0.4 Å off the site. At a charge of +1, with one unpaired electron and 56% of the atoms' spin on one S, one Pt and one Sn, it has 3 Pt at 2.75 to 3.10 Å and 5 S at 2.98 to 3.32 Å, where S had 3 Pt at 2.39 Å, and lies 0.8 Å off the site. At a charge of +2, with two unpaired electrons and 63% of the atoms' spin on two S, two Pt and one Sn, it has 3 Pt at 2.80 to 3.17 Å and 5 S at 2.87 to 3.22 Å, where S had 3 Pt at 2.39 Å, and lies 0.9 Å off the site.", "At a charge of +4 and +3 a carrier has a wide orbital, which in so small a cell gains up to 0.12 eV too much by exchange with itself, so it may be bound that much less.", "That near the valence-band top, and at so high a charge, (+4/+3) and (+3/+2) may not lie in the gap at all, given the error of the correction for the cell's size.", "No charge more positive than +4 was calculated, though it may reach one, so a level may be missing. Each charge's spin was chosen at a k-point that splits degenerate levels, and in PBEsol unless another came close there, so a higher one may be the true one. Only the nearest neighbours are listed, so longer bonds may be left out.", "In r²SCAN another spin lay about as low at a charge of +1 and 0. The hybrid wasn't run with that spin, so such a charge may be more stable than it seems here."], "on_the_method": {"known_error": "This sort of defect wasn't checked systematically, but donors' levels deeper than 0.1 eV were 0.3 eV from measured ones on average, and anion vacancies' 0.5 eV."}}, "run_times": {"this_property": ["Our DFT code, r²SCAN single point, 2 runs (9 atoms): 9 s (54 k-points) and 17 s (240 k-points) on 4 vCPUs (AMD EPYC).", "Our DFT code, r²SCAN single point with band energies, 4 runs (9 atoms, 54 k-points): from 10 s (bands at 15 k-points) to 17 s (bands at 103 k-points) on 4 vCPUs (AMD EPYC), summing to 50 s.", "Our DFT code, HSE06 single point with band energies (9 atoms, 120 k-points, bands at 8 k-points): 2.9 min on 16 vCPUs (Intel Xeon).", "Our DFT code, r²SCAN single point with band energies (9 atoms, 135 k-points, bands at 4 k-points): 14 s on 4 vCPUs (Intel Xeon).", "Our DFT code, r²SCAN DFPT Γ-point phonons, permittivity and Born charges with their ground state (9 atoms, 120 k-points, further k-points of its own for the field's response): 1.8 min on 16 vCPUs (Intel Xeon).", "pydefect, finite-size charge corrections, 33 runs: 2 to 5 s each on 4 vCPUs (Intel Xeon), summing to 1.7 min.", "Its runs, timed or not, include those on the perfect crystal, and the semilocal search for the defect's structures."]}}